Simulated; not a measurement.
{"step": "CH2NH2* → CH2* + NH2*", "face": "TiN(100)", "about": "Part of a network of reactions for the thermal atomic layer deposition of TiN on itself. The slab was cut from the crystal at rev-vdW-DF2's lattice (a = 4.230 Å), and is 6.4 Å thick, with its lowest 50% of atoms held and N and Ti outermost. In rev-vdW-DF2 it had the lowest surface energy of 6 endings with the film's own formula, of 6 low-index faces that aren't polar, each in its smallest cell. In rev-vdW-DF2's tests of this slab with Cl, CO and an adatom, a finer k-mesh than the energies' moved an energy of adsorption by up to 0.03 eV (1.4%), a wider cell (where the site was the same) by 0.010 eV (0.5%), and more held layers by 0.12 eV (6.2%), where the percentages are of those energies' mean size. Its low work function can bring the program's warning of density in the vacuum, but 7.5 Å more vacuum moved the energies of NH₃, NH₂ and Br by under 0.001 eV (0.1% of their binding). Vibrations are taken on a rigid slab, so by the reduced mass the stretch of a bond to one of its N, other than H's, can be a quarter or more too low.", "method": "Plane-wave PAW DFT in our DFT code. rev-vdW-DF2 made the structures and vibrations, from starts that learned potentials proposed, and r²SCAN+rVV10, optB88-vdW and RPBE are single points on those structures. optB88-vdW is close kin to rev-vdW-DF2, so their agreement shows little, and RPBE has no dispersion, so it binds large fragments too weakly. A star marks what is adsorbed. Each fragment is alone in its cell on a clean face, where a film that grows is crowded and rough. Energies are electronic, with no zero-point energy unless they say so. The slab is Ti48N48, with its lowest 48 atoms held, in a cell of 1.07 nm² by 22.5 Å, with a dipole correction. Its k-mesh is 2×2 shifted for structures and 3×3 for energies, which are extrapolated from a Gaussian smearing of 0.2 eV. Each energy had a search for lower electronic states. rev-vdW-DF2's also tested for a magnet, and the other methods have spin only where it found one. Wavenumbers are with the slab held still, so by the reduced mass the stretch of a bond to one of its atoms is too low, by up to about half where that atom is much the lighter. Reactants and products are each at their lowest found, and apart, from runs that aren't among those timed here. Atoms count as bonded within 1.22 times the sum of their covalent radii plus 0.1 Å, and hollows of different stacking aren't told apart.", "search": "The learned potential PET-MAD began 18 scans and 40 guesses with the bonds half made, and refined the lowest, which it also tried at 24 other places. Another learned potential climbed from 32 copies of the lowest tops. DFT tried 2 of the lowest paths, and a lower one may exist. Moves between sites and conformers are taken to be faster than the step. One calculator jumped between all these structures, which is the likely cause of any warning on its trajectory's energy.", "known_errors": ["Against 15 barriers of small molecules on Ru, Rh, Ir and NiAl, derived from measurements (three are those of functionals that match molecular beams, one of them RPBE), the mean absolute error was 0.41 eV (46% of the mean size) in rev-vdW-DF2, 0.50 (55%) in r²SCAN+rVV10, 0.35 (39%) in optB88-vdW and 0.16 (18%) in RPBE. On average rev-vdW-DF2 put the 7 from the gas 0.56 eV (77%) too low, the 5 splittings on the surface 0.29 eV (31%) too low and the 3 recombinations 0.28 eV (22%) too high. In rev-vdW-DF2, 29 differences between them of over 0.2 eV (0.87 on average) were 58% off, and 86% had the right sign. So rev-vdW-DF2 missed our pass mark (0.2 eV and 25%, with differences under 50% off and 85% right in sign). RPBE met it. Trends between faces are barely tested. No measured case had a halogen, a precursor or a large ligand, or was on Mo or a silicide.", "A random 162 steps were searched again on PET-MAD alone, about three times as hard and from another seed. In rev-vdW-DF2 its top was over 0.1 eV lower (about 14% of a typical barrier) in 24, and that much higher in 11. Only 10 of the lower ones were converged saddles that lead to the products, and those were at most 0.5 eV lower.", "As a test of the program alone, VASP made r²SCAN+rVV10 single points on the same structures for 1099 steps of smaller fragments without spin. Its barriers differed from our DFT code's by a mean 0.004 eV (0.6% of their mean size), and by at most 0.03."], "outcome": "The top is a saddle that was converged on DFT's forces, with a negative curvature along its mode. DFT relaxations from its two sides gave the structures before and after it. Those could stop at 0.05 eV/Å, so either may be a shelf and no true minimum.", "top_above_the_reactants_eV": {"rev-vdW-DF2": 1.54, "r²SCAN+rVV10": 1.42, "optB88-vdW": 1.43, "RPBE": 1.43, "range": "0.12 eV, 8% of their mean size (0.12 eV without RPBE)"}, "reaction_energy_eV": {"rev-vdW-DF2": 0.72, "r²SCAN+rVV10": 0.7, "optB88-vdW": 0.73, "RPBE": 0.76, "range": "0.06 eV, 8% of their mean size (0.03 eV without RPBE)", "signs": "agree"}, "rates": {"about": "By transition-state theory, at kT/h over the highest in free energy of the top and the two sides, with no tunnelling, diffusion or count of equivalent paths. Where two fragments meet, a constant is per site, and is to be multiplied by both coverages. The adsorbate's atoms vibrate harmonically on a rigid slab, with imaginary modes and those under 50 cm⁻¹ raised to that, which understates the entropy of what is loosely bound.", "°C": [200, 300, 400], "forward": {"rev-vdW-DF2_zero_point_change_to_the_top_eV": -0.2, "rev-vdW-DF2_prefactor_over_the_top_at_300_°C_per_s": "2.1e+13", "log10_rate_constant_per_s": {"rev-vdW-DF2": [-1.2, 1.5, 3.4], "r²SCAN+rVV10": [0.1, 2.5, 4.3], "optB88-vdW": [-0.1, 2.4, 4.2], "RPBE": [0.0, 2.4, 4.2], "range": [1.3, 1.0, 0.9], "range_without_RPBE": [1.3, 1.0, 0.9]}}, "backward": {"rev-vdW-DF2_zero_point_change_to_the_top_eV": -0.07, "rev-vdW-DF2_prefactor_over_the_top_at_300_°C_per_s": "7.8e+12", "log10_rate_constant_per_s": {"rev-vdW-DF2": [4.8, 6.2, 7.3], "r²SCAN+rVV10": [5.9, 7.2, 8.1], "optB88-vdW": [6.0, 7.3, 8.2], "RPBE": [6.3, 7.5, 8.4], "range": [1.5, 1.3, 1.1], "range_without_RPBE": [1.2, 1.1, 0.9]}}}, "in_rev-vdW-DF2": {"apart": {"CH2NH2*": "C to 1 Ti; N to 1 Ti", "CH2*": "C to 1 N and 1 Ti", "NH2*": "N to 1 Ti"}, "along_the_path": {"before": {"eV_against_the_top_on_the_structures_mesh": -1.59, "parting_C1–N4_Å": 1.52, "bonded": "C to 1 Ti; N to 1 Ti"}, "top": {"eV_against_the_top_on_the_structures_mesh": 0.0, "parting_C1–N4_Å": 2.58, "bonded": "C to 1 Ti; N to 1 Ti"}, "after": {"eV_against_the_top_on_the_structures_mesh": -0.47, "parting_C1–N4_Å": 4.5, "bonded": "C to 2 Ti; N to 1 Ti"}}, "at_the_top": {"bonds_to_the_slab_Å": {"C1–Ti(s)": [2.06], "N4–Ti(s)": [2.0]}, "own_bonds_Å": {"C1–H2": 1.1, "C1–H3": 1.1, "N4–H5": 1.02, "N4–H6": 1.02}, "bader_charge_e": -0.91, "bader_charges_e": {"C1": -0.43, "H2": -0.02, "H3": -0.01, "N4": -1.11, "H5": 0.33, "H6": 0.34}, "work_function_eV": {"clean": 3.17, "with_it": 3.39}, "d_band_centre_of_the_bonded_atoms_when_clean_eV": 0.79, "moment_of_the_cell_μB": 0.43, "largest_move_of_a_slab_atom_Å": 0.29, "wavenumbers_cm-1": "242i 119 137 151 261 383 421 447 469 475 510 750 1310 1483 2930 3010 3400 3497", "structure_Å": "C1 0.00 0.00 2.14; H2 -0.74 0.47 2.81; H3 0.72 -0.58 2.75; N4 -1.49 -2.10 2.13; H5 -0.97 -2.71 2.75; H6 -2.12 -1.53 2.70; Ti(s) 0.13 0.28 0.11; Ti(s) -1.55 -2.22 0.13"}}, "run_times": ["a search for a fragment's poses with the learned potential PET-MAD (102 atoms): 81 s on 16 vCPUs (AMD EPYC).", "a search for a step's saddles with the learned potential PET-MAD (102 atoms): 609 s on 16 vCPUs (Intel Xeon).", "rev-vdW-DF2 search for a saddle and its ends in our DFT code, with the learned potential PET-MAD choosing the steps (102 atoms): 1,137 s on 16 vCPUs (Intel Xeon).", "rev-vdW-DF2 relaxation of a slab in our DFT code (96 atoms): 72 s on 16 vCPUs (Intel Xeon).", "rev-vdW-DF2 single point on a slab in our DFT code, with a search for lower electronic states, 3 runs (96 to 102 atoms): 50 to 928 s each on 16 vCPUs (AMD EPYC, Intel Xeon).", "r²SCAN+rVV10 single point on a slab in our DFT code, with a search for lower electronic states (96 atoms): 131 s on 16 vCPUs (AMD EPYC).", "optB88-vdW single point on a slab in our DFT code, with a search for lower electronic states (96 atoms): 105 s on 16 vCPUs (Intel Xeon).", "RPBE single point on a slab in our DFT code, with a search for lower electronic states (96 atoms): 47 s on 16 vCPUs (Intel Xeon).", "searches for saddles and their ends with a learned potential, and not DFT (102 atoms): 20 s on one shared H100.", "r²SCAN+rVV10 single point on a slab in our DFT code, with a search for lower electronic states (102 atoms): 205 s on 32 vCPUs (Intel Xeon).", "optB88-vdW single point on a slab in our DFT code, with a search for lower electronic states (102 atoms): 260 s on 32 vCPUs (Intel Xeon).", "RPBE single point on a slab in our DFT code, with a search for lower electronic states (102 atoms): 135 s on 32 vCPUs (Intel Xeon).", "rev-vdW-DF2 force constants of an adsorbate by finite differences in our DFT code (102 atoms): 1,229 s on 16 vCPUs (Intel Xeon)."]}